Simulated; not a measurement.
{"material": "Ni₃Si on ZnO(0001)", "family": "contacts to zinc oxide and gallium oxide", "design": {"semiconductor": "ZnO", "face": "(0001)", "contact": "Ni3Si"}, "name": "Ni₃Si on ZnO(0001)", "semiconductor": "ZnO", "semiconductor_face": "(0001)", "contact": "Ni3Si", "contact_structure": "Cu₃Au type", "contact_space_group": "Pm-3m", "spin": "none, so any magnetic order is left out", "terminating_element": null, "segregated_element": null, "method": "Periodic cells of alternating semiconductor and contact, each with two interfaces and its own orientation of the contact, which takes the strain. The learned potential PET-MAD chose each cell's endings and arrangement. Our DFT code then relaxed all but the semiconductor's middle in r²SCAN (PAW, 480 eV). A barrier joins r²SCAN's Fermi level to the bulk's HSE06 band edges through the electrostatic potential in that middle, with spin–orbit coupling in the valence edge. It is the named face's, and the interface energy is the mean of that face's and the opposite one's. The interface energy is against the bulk semiconductor and the strained contact, whose strain energy is the learned potential's, at the chemical potentials given, which are in the middle of any range that is left free, and against the pure element for any added atoms. That with no reservoir has each cell at the potentials that favour it least, of those that the two crystals allow. A relaxation has settled once its forces are under 0.12 eV/Å and the next step promises under 0.03 eV, or once they are under 0.35 eV/Å and two steps have gained under 0.03 eV.", "check_against_measurements": {"summary": "This method failed its comparison with measurements on such contacts. Against published electron barriers of 28 contacts on ZnO and β-Ga₂O₃, it was 0.57 eV off (root mean square), and 0.28 eV too low on average. The difference between two contacts was 0.75 eV off, which is worse than the 0.25 eV of predicting none, as it makes barriers vary with the metal far more than measured ones do. Compounds and interface energies are unchecked. That comparison came before the search was made to favour stoichiometric faces, and a rerun of most of its cases was still worse than predicting none. The calculated gaps of ZnO and β-Ga₂O₃ are only 2.50 and 4.19 eV, against a measured 3.35 (as quoted in Allen's thesis, University of Canterbury, 2008) and 4.88 (as quoted by Mock et al., Physical Review B 96, 245205, 2017), so hole barriers are probably too low. So these values are this method's, and aren't known to be a real contact's.", "properties": {}}, "notes": ["with one cell, the barrier is that of the arrangement found, and another search could give a different one", "on this polar face the barrier is rough, as the potential's slope in the semiconductor's middle is followed in a straight line to the face", "every interface is clean and at 0 K; the search lets the outer 3 to 4 Å of each crystal mix, which for a reactive metal can take up most or all of the contact, as that may be only 11 Å thick", "the search is short and can miss the lowest arrangement, and the barriers have no image lowering or band bending", "the k-mesh is shifted to leave out the zone's centre, so states at a band's very edge aren't sampled; a negative barrier means that the Fermi level lies in the band, and its size is rough", "VASP supplied the band edges' small steps from the k-mesh to the true extrema, and the spin–orbit shift", "in choosing the cells, any more or less O than a stoichiometric face has was priced at whichever end of the semiconductor's range of chemical potentials favours it least", "the search could add or remove outer atoms, so the element that meets the contact needn't be the one that usually ends this face"], "caution": "Some of these results are doubtful; see the notes after them.", "electron_barrier_eV": 0.18, "hole_barrier_eV": 2.32, "hse06_band_gap_eV": 2.5, "interface_energy_J_per_m2": 1.66, "interface_energy_with_no_reservoir_J_per_m2": 1.91, "values_are": "means over the cells", "cells_without_a_result": 0, "barrier_standard_error_eV": 0.27, "barrier_standard_error_is": "from the 0.27 eV by which such a contact's cells usually scatter", "chemical_potentials_against_the_elements_eV": {"Zn": -1.64, "O": -1.64, "Ni": -0.29, "Si": -0.87}, "cells": [{"contact_face": "(111)", "contact_strains_percent": [1.0, 1.0], "area_angstrom2": 63.6, "formula": "Ni59O63Si22Zn63", "electron_barrier_eV": 0.18, "hole_barrier_eV": 2.32, "interface_energy_J_per_m2": 1.66, "rough_electron_barrier_at_the_opposite_face_eV": -0.01, "k_mesh": [4, 4, 1], "largest_force_eV_per_angstrom": 0.104, "relaxation_settled": true, "thickest_mixed_layer_angstrom": 0.2, "contact_atoms": 81, "contact_atoms_over_3.6_angstrom_from_the_semiconductors": 58, "structure_from_the_learned_potential": {"lattice_angstrom": [[-1.619, 8.415, 0.0], [-6.478, -5.61, 0.0], [0.212, -4.224, 37.588]], "species": ["Ni", "Ni", "Si", "Ni", "Ni", "Ni", "Ni", "Si", "Ni", "Si", "Ni", "Ni", "Si", "Ni", "Si", "Si", "Ni", "Ni", "Ni", "Ni", "O", "O", "O", "O", "O", "O", "O", "Zn", "Zn", "Zn", "Zn", "Zn", "Zn", "Zn", "O", "O", "O", "O", "O", "O", "O", "Zn", "Zn", "Zn", "Zn", "Zn", "Zn", "Zn", "O", "O", "O", "O", "O", "O", "O", "Zn", "Zn", "Zn", "Zn", "Zn", "Zn", "Zn", "O", "O", "O", "O", "O", "O", "O", "Zn", "Zn", "Zn", "Zn", "Zn", "Zn", "Zn", "O", "O", "O", "O", "O", "O", "O", "Zn", "Zn", "Zn", "Zn", "Zn", "Zn", "Zn", "O", "O", "O", "O", "O", "O", "O", "Zn", "Zn", "Zn", "Zn", "Zn", "Zn", "Zn", "O", "O", "O", "O", "O", "O", "O", "Zn", "Zn", "Zn", "Zn", "Zn", "Zn", "Zn", "O", "O", "O", "O", "O", "O", "O", "Zn", "Zn", "Zn", "Zn", "Zn", "Zn", "Zn", "O", "O", "O", "O", "O", "O", "O", "Zn", "Zn", "Zn", "Si", "Zn", "Zn", "Zn", "Zn", "Ni", "Ni", "Ni", "Ni", "Ni", "Ni", "Ni", "Ni", "Ni", "Si", "Si", "Si", "Si", "Ni", "Ni", "Ni", "Ni", "Ni", "Ni", "Si", "Si", "Ni", "Ni", "Ni", "Ni", "Ni", "Ni", "Ni", "Ni", "Ni", "Ni", "Ni", "Ni", "Si", "Si", "Si", "Ni", "Ni", "Ni", "Ni", "Ni", "Ni", "Ni", "Ni", "Ni", "Si", "Si", "Si", "Ni", "Ni", "Ni", "Ni", "Ni", "Ni", "Ni", "Ni", "Ni", "Si", "Si", "Si"], "cartesian_positions_angstrom": [[-4.521, 5.293, -14.557], [-5.413, 2.737, -14.574], [-7.761, 2.305, -14.524], [-5.421, -3.826, -14.564], [-1.359, 1.503, -14.513], [-2.071, 5.698, -14.454], [-6.893, -1.876, -14.424], [-4.52, -1.379, -14.408], [-3.792, 0.908, -14.411], [-2.936, 3.329, -14.4], [-6.16, 0.462, -14.347], [-2.055, -0.856, -14.22], [-5.539, 4.235, -12.894], [-0.249, 0.6, -12.619], [-7.164, -0.577, -12.576], [-2.596, 0.617, -12.538], [-4.11, 2.514, -12.553], [-3.165, 4.87, -12.542], [-5.467, -2.579, -12.539], [-1.582, 2.808, -12.414], [-6.61, -0.043, -11.016], [-3.114, 0.038, -10.974], [-8.087, 2.814, -10.788], [-3.264, 5.542, -10.691], [-4.885, -2.709, -10.673], [-4.803, 2.687, -10.648], [-1.603, 2.797, -10.482], [-4.828, -0.836, -10.264], [-6.496, 1.862, -10.232], [-1.544, -1.017, -10.183], [-4.908, 4.63, -10.141], [-6.432, -3.762, -10.067], [-1.701, 4.656, -9.971], [-3.208, 1.855, -9.963], [-4.847, -0.876, -8.286], [-6.493, 1.846, -8.242], [-1.626, -0.944, -8.211], [-4.872, 4.671, -8.162], [-6.458, -3.751, -8.103], [-1.604, 4.687, -8.054], [-3.238, 1.852, -8.041], [-4.851, -2.754, -7.55], [-4.904, 2.803, -7.516], [-1.618, 8.386, -7.524], [-3.269, 5.613, -7.495], [-1.594, 2.79, -7.457], [-6.44, 0.02, -7.501], [-3.229, -0.039, -7.49], [-4.856, -2.788, -5.578], [-6.466, 0.004, -5.549], [-3.239, -0.01, -5.54], [-4.871, 2.808, -5.55], [0.001, -0.007, -5.56], [-1.616, 2.804, -5.502], [-3.244, 5.615, -5.538], [-6.461, -3.744, -4.903], [-1.618, 4.682, -4.898], [-4.859, -0.939, -4.886], [-6.481, 1.871, -4.89], [-1.614, -0.933, -4.89], [-3.25, 1.87, -4.901], [-4.869, 4.678, -4.901], [-6.478, -3.74, -2.929], [-1.619, 4.675, -2.929], [-4.858, -0.935, -2.929], [-6.478, 1.87, -2.929], [-1.619, -0.935, -2.929], [-3.239, 1.87, -2.929], [-4.858, 4.675, -2.929], [-4.858, -2.805, -2.296], [-6.478, 0.0, -2.296], [-3.239, 0.0, -2.296], [-4.858, 2.805, -2.296], [0.0, 0.0, -2.296], [-1.619, 2.805, -2.296], [-3.239, 5.61, -2.296], [-4.858, -2.805, -0.316], [-6.478, 0.0, -0.316], [-3.239, 0.0, -0.316], [-4.858, 2.805, -0.316], [0.0, 0.0, -0.316], [-1.619, 2.805, -0.316], [-3.239, 5.61, -0.316], [-6.478, -3.74, 0.316], [-1.619, 4.675, 0.316], [-4.858, -0.935, 0.316], [-6.478, 1.87, 0.316], [-1.619, -0.935, 0.316], [-3.239, 1.87, 0.316], [-4.858, 4.675, 0.316], [-6.478, -3.74, 2.296], [-1.619, 4.675, 2.296], [-4.858, -0.935, 2.296], [-6.478, 1.87, 2.296], [-1.619, -0.935, 2.296], [-3.239, 1.87, 2.296], [-4.858, 4.675, 2.296], [-4.858, -2.805, 2.929], [-6.478, 0.0, 2.929], [-3.239, 0.0, 2.929], [-4.858, 2.805, 2.929], [0.0, 0.0, 2.929], [-1.619, 2.805, 2.929], [-3.239, 5.61, 2.929], [-4.859, -2.805, 4.91], [-6.498, 0.004, 4.916], [-3.245, -0.006, 4.91], [-4.862, 2.812, 4.91], [0.005, -0.019, 4.916], [-1.612, 2.803, 4.91], [-3.226, 5.624, 4.916], [-6.476, -3.759, 5.51], [-1.628, 4.663, 5.544], [-4.876, -0.93, 5.51], [-6.466, 1.867, 5.544], [-1.626, -0.925, 5.544], [-3.24, 1.869, 5.509], [-4.846, 4.685, 5.51], [-3.24, 1.868, 7.479], [-6.452, -3.808, 7.495], [-4.816, 4.728, 7.494], [-4.929, -0.927, 7.494], [-1.641, -0.888, 7.547], [-1.653, 4.63, 7.547], [-6.426, 1.861, 7.548], [-6.528, -0.008, 8.136], [-4.86, -2.807, 8.043], [-3.221, 5.651, 8.137], [-8.072, 2.762, 8.138], [-3.31, 0.016, 8.12], [-4.81, 2.853, 8.119], [-1.602, 2.732, 8.12], [-4.862, -2.807, 10.0], [-3.752, 0.116, 10.044], [-1.47, 2.301, 10.044], [-4.506, 3.185, 10.045], [-3.091, 6.086, 10.168], [-7.761, 2.432, 10.171], [-6.968, -0.113, 10.17], [-5.142, -1.059, 10.912], [-4.832, 4.973, 10.916], [-6.236, -3.922, 10.918], [-1.622, 6.54, 10.911], [-3.244, 1.867, 10.978], [-5.911, 2.513, 11.159], [-2.474, -0.773, 11.158], [-1.348, 3.85, 11.159], [-3.744, -1.898, 13.053], [-6.256, 4.173, 13.054], [-6.219, -2.297, 13.056], [-7.004, 1.767, 13.12], [-2.908, 7.07, 13.125], [-1.452, 5.164, 13.12], [-2.939, 0.496, 13.184], [-2.215, 2.812, 13.189], [-4.585, 2.278, 13.19], [-0.566, 0.937, 13.266], [-3.786, 4.645, 13.268], [-5.387, 0.005, 13.266], [-4.863, -2.812, 15.081], [-7.302, 3.242, 15.131], [-4.046, 6.074, 15.135], [-6.501, -0.929, 15.13], [-4.059, -0.501, 15.142], [-4.894, 3.746, 15.146], [-0.79, 2.343, 15.147], [-1.628, 6.539, 15.155], [-3.242, 1.866, 15.168], [-1.641, -0.017, 15.205], [-5.679, 1.407, 15.207], [-2.426, 4.197, 15.204], [-5.147, -1.423, 17.116], [-1.891, 7.94, 17.154], [-3.538, 3.262, 17.153], [-5.922, -3.767, 17.126], [-2.725, 5.613, 17.154], [-4.311, 0.906, 17.158], [-5.139, 5.14, 17.135], [-6.762, 0.446, 17.153], [-1.882, 1.417, 17.155], [-1.084, 3.733, 17.151], [-2.707, -0.942, 17.157], [-5.943, 2.796, 17.161], [-1.381, 5.13, 19.126], [-2.952, 0.469, 19.151], [-6.194, 4.196, 19.151], [-2.173, 2.809, 19.142], [-3.8, -1.863, 19.118], [-7.031, 1.866, 19.132], [-6.223, -2.37, 19.098], [-2.985, 7.008, 19.144], [-4.592, 2.327, 19.149], [-3.797, 4.669, 19.15], [-5.401, -0.009, 19.12], [-0.537, 0.919, 19.143], [-4.106, 6.053, 21.116], [-5.704, 1.38, 21.102], [-0.79, 2.316, 21.116], [-4.837, 3.684, 21.2], [-6.482, -0.96, 21.045], [-1.615, -0.037, 21.178], [-2.44, 4.19, 21.162], [-4.049, -0.46, 21.119], [-7.28, 3.269, 21.153], [-4.852, -2.839, 21.085], [-1.646, 6.538, 21.092], [-3.203, 1.881, 21.107]]}, "structure_relaxed_in_r2scan": {"lattice_angstrom": [[-1.619, 8.415, 0.0], [-6.478, -5.61, 0.0], [0.216, -4.217, 37.588]], "species": ["Ni", "Ni", "Si", "Ni", "Ni", "Ni", "Ni", "Si", "Ni", "Si", "Ni", "Ni", "Si", "Ni", "Si", "Si", "Ni", "Ni", "Ni", "Ni", "O", "O", "O", "O", "O", "O", "O", "Zn", "Zn", "Zn", "Zn", "Zn", "Zn", "Zn", "O", "O", "O", "O", "O", "O", "O", "Zn", "Zn", "Zn", "Zn", "Zn", "Zn", "Zn", "O", "O", "O", "O", "O", "O", "O", "Zn", "Zn", "Zn", "Zn", "Zn", "Zn", "Zn", "O", "O", "O", "O", "O", "O", "O", "Zn", "Zn", "Zn", "Zn", "Zn", "Zn", "Zn", "O", "O", "O", "O", "O", "O", "O", "Zn", "Zn", "Zn", "Zn", "Zn", "Zn", "Zn", "O", "O", "O", "O", "O", "O", "O", "Zn", "Zn", "Zn", "Zn", "Zn", "Zn", "Zn", "O", "O", "O", "O", "O", "O", "O", "Zn", "Zn", "Zn", "Zn", "Zn", "Zn", "Zn", "O", "O", "O", "O", "O", "O", "O", "Zn", "Zn", "Zn", "Zn", "Zn", "Zn", "Zn", "O", "O", "O", "O", "O", "O", "O", "Zn", "Zn", "Zn", "Si", "Zn", "Zn", "Zn", "Zn", "Ni", "Ni", "Ni", "Ni", "Ni", "Ni", "Ni", "Ni", "Ni", "Si", "Si", "Si", "Si", "Ni", "Ni", "Ni", "Ni", "Ni", "Ni", "Si", "Si", "Ni", "Ni", "Ni", "Ni", "Ni", "Ni", "Ni", "Ni", "Ni", "Ni", "Ni", "Ni", "Si", "Si", "Si", "Ni", "Ni", "Ni", "Ni", "Ni", "Ni", "Ni", "Ni", "Ni", "Si", "Si", "Si", "Ni", "Ni", "Ni", "Ni", "Ni", "Ni", "Ni", "Ni", "Ni", "Si", "Si", "Si"], "cartesian_positions_angstrom": [[-4.542, 5.315, -14.574], [-5.407, 2.743, -14.592], [-7.775, 2.298, -14.539], [-5.416, -3.842, -14.578], [-1.384, 1.514, -14.522], [-2.068, 5.684, -14.446], [-6.897, -1.861, -14.433], [-4.55, -1.385, -14.443], [-3.792, 0.888, -14.422], [-2.95, 3.343, -14.374], [-6.168, 0.462, -14.33], [-2.057, -0.84, -14.219], [-5.526, 4.236, -12.915], [-0.233, 0.616, -12.643], [-7.166, -0.582, -12.571], [-2.597, 0.642, -12.529], [-4.146, 2.471, -12.58], [-3.21, 4.902, -12.541], [-5.452, -2.592, -12.565], [-1.578, 2.817, -12.443], [-6.628, -0.054, -11.007], [-3.101, 0.044, -10.968], [-8.085, 2.811, -10.78], [-3.258, 5.533, -10.654], [-4.866, -2.714, -10.651], [-4.802, 2.697, -10.611], [-1.604, 2.798, -10.474], [-4.825, -0.838, -10.281], [-6.491, 1.862, -10.26], [-1.536, -1.019, -10.191], [-4.903, 4.63, -10.125], [-6.431, -3.757, -10.09], [-1.693, 4.647, -9.95], [-3.203, 1.861, -9.956], [-4.849, -0.872, -8.288], [-6.496, 1.844, -8.241], [-1.627, -0.944, -8.203], [-4.872, 4.67, -8.135], [-6.456, -3.753, -8.104], [-1.602, 4.684, -8.026], [-3.236, 1.85, -8.024], [-4.854, -2.749, -7.563], [-4.906, 2.796, -7.527], [-1.615, 8.387, -7.538], [-3.267, 5.617, -7.498], [-1.589, 2.784, -7.461], [-6.436, 0.025, -7.504], [-3.23, -0.041, -7.495], [-4.857, -2.788, -5.573], [-6.464, 0.004, -5.538], [-3.239, -0.012, -5.531], [-4.872, 2.806, -5.544], [0.001, -0.008, -5.556], [-1.614, 2.801, -5.494], [-3.244, 5.614, -5.526], [-6.459, -3.746, -4.913], [-1.617, 4.681, -4.909], [-4.857, -0.94, -4.894], [-6.481, 1.872, -4.9], [-1.612, -0.932, -4.899], [-3.25, 1.87, -4.912], [-4.869, 4.677, -4.913], [-6.478, -3.74, -2.929], [-1.619, 4.675, -2.929], [-4.858, -0.935, -2.929], [-6.478, 1.87, -2.929], [-1.619, -0.935, -2.929], [-3.239, 1.87, -2.929], [-4.858, 4.675, -2.929], [-4.858, -2.805, -2.296], [-6.478, 0.0, -2.296], [-3.239, 0.0, -2.296], [-4.858, 2.805, -2.296], [0.0, 0.0, -2.296], [-1.619, 2.805, -2.296], [-3.239, 5.61, -2.296], [-4.858, -2.805, -0.316], [-6.478, 0.0, -0.316], [-3.239, 0.0, -0.316], [-4.858, 2.805, -0.316], [0.0, 0.0, -0.316], [-1.619, 2.805, -0.316], [-3.239, 5.61, -0.316], [-6.478, -3.74, 0.316], [-1.619, 4.675, 0.316], [-4.858, -0.935, 0.316], [-6.478, 1.87, 0.316], [-1.619, -0.935, 0.316], [-3.239, 1.87, 0.316], [-4.858, 4.675, 0.316], [-6.478, -3.74, 2.296], [-1.619, 4.675, 2.296], [-4.858, -0.935, 2.296], [-6.478, 1.87, 2.296], [-1.619, -0.935, 2.296], [-3.239, 1.87, 2.296], [-4.858, 4.675, 2.296], [-4.858, -2.805, 2.929], [-6.478, 0.0, 2.929], [-3.239, 0.0, 2.929], [-4.858, 2.805, 2.929], [0.0, 0.0, 2.929], [-1.619, 2.805, 2.929], [-3.239, 5.61, 2.929], [-4.859, -2.806, 4.903], [-6.499, 0.005, 4.907], [-3.244, -0.008, 4.902], [-4.862, 2.812, 4.902], [0.005, -0.022, 4.906], [-1.611, 2.803, 4.902], [-3.224, 5.624, 4.907], [-6.475, -3.762, 5.514], [-1.627, 4.665, 5.556], [-4.878, -0.928, 5.514], [-6.467, 1.868, 5.556], [-1.624, -0.925, 5.556], [-3.239, 1.869, 5.513], [-4.842, 4.687, 5.515], [-3.241, 1.868, 7.471], [-6.453, -3.815, 7.483], [-4.809, 4.732, 7.484], [-4.936, -0.923, 7.483], [-1.642, -0.889, 7.544], [-1.651, 4.63, 7.544], [-6.428, 1.863, 7.544], [-6.524, -0.004, 8.169], [-4.86, -2.806, 8.045], [-3.219, 5.649, 8.17], [-8.074, 2.764, 8.171], [-3.312, 0.016, 8.132], [-4.808, 2.856, 8.133], [-1.6, 2.731, 8.132], [-4.862, -2.808, 9.984], [-3.752, 0.11, 10.042], [-1.466, 2.3, 10.042], [-4.51, 3.187, 10.044], [-3.084, 6.075, 10.168], [-7.776, 2.43, 10.168], [-6.962, -0.1, 10.166], [-5.132, -1.077, 10.949], [-4.848, 4.974, 10.951], [-6.225, -3.907, 10.95], [-1.622, 6.539, 10.952], [-3.243, 1.866, 11.003], [-5.922, 2.525, 11.163], [-2.476, -0.784, 11.162], [-1.332, 3.855, 11.159], [-3.731, -1.904, 13.032], [-6.268, 4.169, 13.029], [-6.219, -2.277, 13.029], [-6.994, 1.753, 13.11], [-2.898, 7.091, 13.113], [-1.473, 5.167, 13.104], [-2.939, 0.505, 13.17], [-2.22, 2.815, 13.169], [-4.58, 2.279, 13.172], [-0.567, 0.948, 13.312], [-3.792, 4.643, 13.311], [-5.375, 0.007, 13.31], [-4.861, -2.812, 15.054], [-7.29, 3.236, 15.126], [-4.032, 6.082, 15.133], [-6.505, -0.924, 15.12], [-4.045, -0.516, 15.144], [-4.902, 3.752, 15.144], [-0.772, 2.358, 15.144], [-1.626, 6.538, 15.152], [-3.24, 1.864, 15.157], [-1.648, -0.01, 15.212], [-5.662, 1.42, 15.216], [-2.413, 4.183, 15.212], [-5.156, -1.429, 17.099], [-1.891, 7.936, 17.142], [-3.549, 3.254, 17.147], [-5.907, -3.774, 17.113], [-2.713, 5.606, 17.15], [-4.292, 0.898, 17.155], [-5.137, 5.149, 17.122], [-6.759, 0.452, 17.143], [-1.875, 1.442, 17.149], [-1.083, 3.739, 17.174], [-2.699, -0.941, 17.178], [-5.94, 2.792, 17.182], [-1.366, 5.142, 19.132], [-2.933, 0.476, 19.152], [-6.179, 4.202, 19.155], [-2.181, 2.828, 19.147], [-3.806, -1.852, 19.104], [-7.034, 1.876, 19.126], [-6.216, -2.384, 19.094], [-2.981, 7.004, 19.142], [-4.589, 2.316, 19.154], [-3.792, 4.672, 19.137], [-5.4, -0.01, 19.103], [-0.541, 0.919, 19.126], [-4.119, 6.051, 21.097], [-5.718, 1.377, 21.087], [-0.794, 2.311, 21.11], [-4.823, 3.67, 21.2], [-6.472, -0.974, 21.033], [-1.61, -0.039, 21.176], [-2.435, 4.209, 21.165], [-4.044, -0.444, 21.113], [-7.277, 3.281, 21.145], [-4.846, -2.84, 21.094], [-1.651, 6.546, 21.104], [-3.185, 1.882, 21.113]]}}], "notes_on_the_results": {"notes": ["at electron barriers under 0.37 eV the Fermi level is inside r²SCAN's own conduction band, whose electrons may hold the barrier up", "the search could add or remove atoms at the chemical potentials given, as if from a reservoir, and the interface energy includes what that gained; had the two crystals been their only source, with pure elements left over, the same cells would give 1.91 J/m², or less if those elements reacted in turn"]}, "run_times": ["structure search with the learned potential PET-MAD (207 atoms): 1,186 s on 16 vCPUs (AMD EPYC).", "r²SCAN relaxation in our DFT code (207 atoms): 252 s on 16 vCPUs (AMD EPYC).", "r²SCAN single point in our DFT code (207 atoms): 3,343 s on 16 vCPUs (Intel Xeon)."]}